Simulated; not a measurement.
{"subject": "Segregation of Ag to the coincidence interface of Cu(111) with Si-terminated 3C-SiC(111)", "series": ["Guests at the coincidence interface of Cu(111) with Si-terminated 3C-SiC(111), in which the guest changes", "Ag at the interfaces of Cu (fcc), in which the other material or the faces that meet changes"], "method": "Plane-wave PAW r²SCAN, at a cutoff of 450 eV, with no spin–orbit coupling, zero-point energy or entropy. The periodic cell has 163 sites and one guest for every 0.72 nm² of the interface, 9.1 Å from its images. Its size is fixed, and its second interface, whose atoms are held, is 14.4 Å away across the Cu. The learned potential PET-MAD proposed forms at the interface from 25 starts. r²SCAN relaxed 9 of those forms, mostly the likeliest to be lowest. The perfect crystal, in a cell of 108 sites, was searched likewise. The starts had the guest both on sites and in holes, and an atom that it replaces goes to the perfect crystal. A guest beside a vacancy wasn't tried, and a large one may lie lower there. Nor was it tried on the sites of the SiC or inside that, where it may lie lower. Relaxations ran to 0.015 eV/Å, looser than the program's default, on 6 k-points with a Gaussian smearing of 0.25 eV. Each energy is a single point on 34 k-points, at a smearing of 0.15 eV, with a search for lower electronic states, extrapolated to no smearing. In those the program solves a few k-points and interpolates to the rest, which isn't its default, and the search's trials take a coarser mesh. The other cells' meshes are about as dense. The other methods are such single points on r²SCAN's lowest structures, scaled to their own volume of Cu: PBEsol (390 eV, lengths × 0.9964) and RPBE (390 eV, lengths × 1.0269). Neighbours are an element's atoms up to 1.25 times as far as its nearest. A segregation energy is a form's energy less that of the guest's lowest form in the perfect crystal, so a negative one means that the interface binds it. Whether the guest would dissolve or precipitate isn't tested.", "known_errors": "In our tests on 6 cases at interfaces, twice the area moved the lowest segregation energy by 0.04 eV on average (8% of the mean size, and at most 0.11 eV), and the change in the work of separation by 0.07 eV on average (8% of the mean size, and at most 0.18 eV). Harder searches on other potentials found a form over 0.05 eV lower, in the bulk or at the interface, in none of 20 random cases, and on the faces in 4 of 20. None of those tests had a compound wire or SiO2. ", "lab_check": "Too few measurements could be compared to pass or fail our segregation energies at interfaces. Against the only one, a loosely measured enthalpy at Al's interface with Al₂O₃, r²SCAN bound the guest too weakly, by 57% of the measured size.", "clean_interface": {"method": "r²SCAN", "surface_cells_of_wire_and_partner": [13, 9], "angle_between_their_shortest_lattice_vectors_deg": 13.9, "wire_strain_percent": 0, "partner_principal_strains_percent": [-1.4, -1.4], "wire_thickness_A": 14.4, "partner_thickness_A": 10.3, "wire_atoms_in_a_full_layer": 13, "wire_atoms_added_at_the_interface": 0, "wires_outer_layers": [{"atoms": 13, "spacing_from_the_partners_first_layer_A": 2.2}], "pairs_across_the_interface": {"Cu-C": {"shortest_A": 2.81}, "Cu-Si": {"shortest_A": 2.33, "within_2.92_A": {"pairs_per_nm2": 26.4, "mean_A": 2.55}}}, "work_of_separation_J_m2": 3.3, "work_of_parting_one_layer_within_the_wire_J_m2": 2.95, "found_by": "learned potentials' searches over translations and the number of the wire's atoms, with the lowest forms relaxed in r²SCAN. The orientation and termination were chosen, and the interface was kept sharp."}, "in_the_perfect_crystal": [{"form": "in place of Cu", "r²SCAN": {"site_without_the_guest": {"neighbours": "12 Cu at a mean 2.53 Å", "Voronoi_volume_A3": 11.4}, "guest_to_neighbours_A": {"Cu": [2.59, 2.59, 2.59, 2.59, 2.59, 2.59, 2.59, 2.59, 2.59, 2.59, 2.59, 2.59]}, "guest_Voronoi_volume_A3": 12.3, "largest_move_of_the_host_A": 0.06, "guest_Bader_charge_e": -0.17, "guest_Hirshfeld_moment_muB": 0.0}, "PBEsol": {"guest_Hirshfeld_moment_muB": 0.0}, "RPBE": {"guest_Hirshfeld_moment_muB": 0.0}}], "at_the_interface": [{"form": "in place of Cu, 3.2 Å from the plane", "such_places_per_nm2": 4.17, "r²SCAN": {"site_without_the_guest": {"neighbours": "12 Cu at a mean 2.54 Å", "Voronoi_volume_A3": 11.6}, "guest_to_neighbours_A": {"Cu": [2.57, 2.58, 2.58, 2.58, 2.58, 2.6, 2.61, 2.63, 2.63, 2.65, 2.66, 2.68]}, "guest_Voronoi_volume_A3": 12.6, "largest_move_of_the_host_A": 0.16, "guest_Bader_charge_e": -0.16, "guest_Hirshfeld_moment_muB": 0.0, "segregation_energy_eV": -0.09}, "PBEsol": {"guest_Hirshfeld_moment_muB": 0.0}, "RPBE": {"guest_Hirshfeld_moment_muB": 0.0}}, {"form": "in place of Cu, 1.1 Å from the plane (the roomiest site)", "such_places_per_nm2": 4.17, "r²SCAN": {"site_without_the_guest": {"neighbours": "9 Cu at a mean 2.54 Å, 3 Si at a mean 2.83 Å and 3 C at a mean 3.37 Å", "Voronoi_volume_A3": 12.4}, "guest_to_neighbours_A": {"Cu": [2.54, 2.58, 2.58, 2.6, 2.62, 2.63, 2.63, 2.64, 2.64], "Si": [2.66, 2.73, 3.09], "C": [3.12, 3.43, 3.5]}, "guest_Voronoi_volume_A3": 13.2, "largest_move_of_the_host_A": 0.14, "guest_Bader_charge_e": -0.18, "guest_Hirshfeld_moment_muB": 0.0, "segregation_energy_eV": -0.09}}, {"form": "in place of Cu, 1.0 Å from the plane", "such_places_per_nm2": 4.17, "r²SCAN": {"site_without_the_guest": {"neighbours": "9 Cu at a mean 2.56 Å, 3 Si at a mean 2.78 Å and 1 C at a mean 2.81 Å", "Voronoi_volume_A3": 12.4}, "guest_to_neighbours_A": {"Cu": [2.55, 2.58, 2.59, 2.6, 2.62, 2.62, 2.65, 2.66, 2.66], "Si": [2.63, 2.75, 3.11], "C": [2.85]}, "guest_Voronoi_volume_A3": 13.2, "largest_move_of_the_host_A": 0.08, "guest_Bader_charge_e": -0.16, "guest_Hirshfeld_moment_muB": 0.0, "segregation_energy_eV": -0.06}}, {"form": "in place of Cu, 3.2 Å from the plane", "such_places_per_nm2": 4.17, "r²SCAN": {"site_without_the_guest": {"neighbours": "12 Cu at a mean 2.54 Å", "Voronoi_volume_A3": 11.5}, "guest_to_neighbours_A": {"Cu": [2.56, 2.57, 2.58, 2.58, 2.59, 2.6, 2.6, 2.61, 2.61, 2.63, 2.63, 2.67]}, "guest_Voronoi_volume_A3": 12.5, "largest_move_of_the_host_A": 0.13, "guest_Bader_charge_e": -0.17, "guest_Hirshfeld_moment_muB": 0.0, "segregation_energy_eV": -0.05}}, {"form": "in place of Cu, 1.2 Å from the plane", "such_places_per_nm2": 4.17, "r²SCAN": {"site_without_the_guest": {"neighbours": "1 Si at a mean 2.39 Å, 9 Cu at a mean 2.53 Å and 4 C at a mean 3.61 Å", "Voronoi_volume_A3": 12.3}, "guest_to_neighbours_A": {"Si": [2.47], "Cu": [2.55, 2.58, 2.59, 2.59, 2.59, 2.61, 2.62, 2.62, 2.62], "C": [3.21, 3.38, 3.89, 3.96]}, "guest_Voronoi_volume_A3": 13.3, "largest_move_of_the_host_A": 0.09, "guest_Bader_charge_e": -0.29, "guest_Hirshfeld_moment_muB": 0.0, "segregation_energy_eV": -0.05}}, {"form": "in place of Cu, 3.2 Å from the plane", "such_places_per_nm2": 1.39, "r²SCAN": {"site_without_the_guest": {"neighbours": "12 Cu at a mean 2.53 Å", "Voronoi_volume_A3": 11.5}, "guest_to_neighbours_A": {"Cu": [2.58, 2.58, 2.59, 2.59, 2.59, 2.59, 2.61, 2.61, 2.61, 2.62, 2.62, 2.62]}, "guest_Voronoi_volume_A3": 12.4, "largest_move_of_the_host_A": 0.1, "guest_Bader_charge_e": -0.18, "guest_Hirshfeld_moment_muB": 0.0, "segregation_energy_eV": -0.04}}, {"form": "in place of Cu, 3.2 Å from the plane (the tightest site)", "such_places_per_nm2": 4.17, "r²SCAN": {"site_without_the_guest": {"neighbours": "12 Cu at a mean 2.53 Å", "Voronoi_volume_A3": 11.4}, "guest_to_neighbours_A": {"Cu": [2.58, 2.58, 2.58, 2.59, 2.59, 2.59, 2.59, 2.6, 2.6, 2.6, 2.6, 2.63]}, "guest_Voronoi_volume_A3": 12.4, "largest_move_of_the_host_A": 0.16, "guest_Bader_charge_e": -0.18, "guest_Hirshfeld_moment_muB": 0.0, "segregation_energy_eV": 0.0}}], "lowest_form": {"segregation_energy_eV": {"r²SCAN": -0.09, "PBEsol": -0.07, "RPBE": -0.12}, "agreement": "The methods agree on the sign. In r²SCAN, PBEsol and RPBE the interface binds the guest. They span 0.05 eV, or 42% of the largest."}, "cohesion": {"method": "The cell is parted between its two materials by 13 Å of vacuum, with a dipole correction, and relaxed. The change in the work of separation is the guest's energy on the faces less that in its lowest form at the interface (Rice and Wang's measure), so a positive one strengthens it and a negative one embrittles it. This is ideal brittle parting, with no plasticity, and it matters only as far as the guest gathers there. r²SCAN relaxed 4 of the potential's forms on the faces. The two materials stay joined at the cell's second interface.", "lab_check": "This sort missed its lab check, of the sign of a guest's effect on adhesion. With the guest in the lowest form that counted on either face, r²SCAN (in some cases r²SCAN+rVV10) had the right sign in 12 of 13 cases where it lowers a measured adhesion, and in 6 of 11 where it raises one (3 of 11 before we found values on oxides' faces unsound, and stopped counting them). With the guest kept on the wire's face those were 9 of 13 and 9 of 11. Most of the measurements are loose, and a bare face can be far more reactive than a real one.", "doubts": ["Some of these results are doubtful; see the notes after them."], "with_the_guest_on_the_face_of_the_wire": {"form": "in place of Cu, 0.3 Å beyond the outermost plane of the face of Cu", "r²SCAN": {"site_without_the_guest": {"neighbours": "9 Cu at a mean 2.52 Å"}, "guest_off_that_site_A": 0.31, "guest_to_neighbours_A": {"Cu": [2.6, 2.6, 2.6, 2.6, 2.61, 2.61, 2.75, 2.75, 2.75]}, "largest_move_of_the_host_A": 0.09, "guest_Bader_charge_e": -0.13, "guest_Hirshfeld_moment_muB": 0.0, "change_in_work_function_eV": -0.02, "segregation_energy_eV": -0.58}, "PBEsol": {"guest_Hirshfeld_moment_muB": 0.0}, "RPBE": {"guest_Hirshfeld_moment_muB": 0.0}, "change_in_work_of_separation_eV_per_guest": {"r²SCAN": -0.49, "PBEsol": -0.47, "RPBE": -0.38}, "at_this_coverage": {"r²SCAN": {"J_m2": -0.11, "percent_of_the_clean_work": -3.3}}, "agreement": "The methods agree on the sign. In r²SCAN, PBEsol and RPBE it lowers the work of separation of the interface. They span 0.11 eV, or 22% of the largest."}, "with_the_guest_on_the_face_of_the_other_material": {"form": "added, 2.0 Å beyond the outermost plane of the face of SiC", "r²SCAN": {"guest_to_neighbours_A": {"Si": [2.61, 2.61, 2.62], "C": [3.2, 3.2, 3.2]}, "largest_move_of_the_host_A": 0.06, "guest_Bader_charge_e": -0.18, "guest_Hirshfeld_moment_muB": 0.35, "change_in_work_function_eV": -0.57, "segregation_energy_eV": -0.46}, "PBEsol": {"guest_Hirshfeld_moment_muB": 0.39}, "RPBE": {"guest_Hirshfeld_moment_muB": 0.33}, "change_in_work_of_separation_eV_per_guest": {"r²SCAN": -0.37, "PBEsol": -0.58, "RPBE": -0.62}, "at_this_coverage": {"r²SCAN": {"J_m2": -0.08, "percent_of_the_clean_work": -2.5}}, "agreement": "The methods agree on the sign. In r²SCAN, PBEsol and RPBE it lowers the work of this parting, which isn't the easiest. They span 0.25 eV, or 40% of the largest."}, "notes_on_the_results": {"doubts": ["In r²SCAN, PBEsol and RPBE, on the faces, the cell without the guest is magnetic, and the guest can change its moments.", "The clean Cu parts more easily within itself, so this isn't where the joint would break, and its own atoms may also gain by staying on the other face."]}}, "structure": {"about": "The lowest form at the interface, relaxed in r²SCAN, in Å, from the guest outwards. The interface is normal to z.", "cell": [[8.849, 2.189, 0.0], [-6.32, 6.568, 0.0], [0.0, 0.0, 24.691]], "atoms": "Ag 0.00 0.00 0.00; Cu 2.57 0.02 -0.07; Cu 1.26 2.24 -0.07; Cu -1.31 2.21 -0.09; Cu 1.31 -2.22 -0.07; Cu -1.31 -2.23 -0.13; Cu -1.38 -0.74 2.07; Cu -2.61 -0.02 -0.08; Cu 1.26 0.76 -2.17; Cu -0.02 -1.46 -2.19; Cu -1.31 0.75 -2.17; Cu -0.02 1.49 2.21; Cu 1.27 -0.76 2.23; Cu -0.02 -2.85 1.96; Cu 2.49 1.44 2.09; Cu -2.56 1.42 2.04; Cu 2.51 -1.43 -2.14; Cu -0.03 2.92 -2.16; Cu -2.55 -1.44 -2.17; Cu -1.22 3.61 1.95; Cu 3.76 -0.81 1.97; Cu -2.57 -2.92 1.89; Cu 1.30 3.69 1.97; Cu 3.79 -2.19 -0.10; Cu -3.81 2.18 -0.06; Cu 1.25 -3.63 -2.15; Cu 2.54 -2.96 2.04; Cu 3.77 0.75 -2.16; Cu 2.50 2.94 -2.15; Cu -1.29 -3.64 -2.18; Cu -3.91 -0.77 1.96; Cu -2.56 2.93 -2.15; Cu -3.83 0.75 -2.15; Cu 1.24 -0.70 -4.22; Cu -0.03 1.48 -4.22; Cu -1.30 -0.70 -4.22; Si 1.22 0.80 4.26; Si -1.75 0.09 4.24; Si 0.35 -2.12 4.23; Cu 5.03 -0.01 -0.13; C -0.47 1.29 4.89; Cu -5.11 0.02 -0.08; Cu -0.03 -2.89 -4.23; Cu 2.50 1.49 -4.22; Cu -2.57 1.49 -4.22; C 1.63 -0.91 4.89; Si -0.88 2.99 4.22; C -1.33 -1.62 4.88; Si 3.31 -1.41 4.22; Cu 5.03 -1.45 -2.17; Cu -5.08 1.48 2.04; Cu 2.50 -2.89 -4.21; Cu 3.76 -0.71 -4.22; Si -2.58 -2.85 4.21; Cu -2.56 -2.89 -4.22; Cu 1.23 3.67 -4.22; Cu -1.29 3.67 -4.22; Cu -3.83 -0.70 -4.22; C 2.49 2.02 4.89; C -3.43 0.56 4.89; Si -3.84 2.26 4.20; C 0.80 -3.82 4.88; Cu -0.04 0.03 -6.27; Si -4.68 -0.67 4.22; Cu 6.31 -2.19 -0.13; C 4.58 -0.19 4.87; Cu -6.33 2.22 -0.09; Cu 2.50 0.04 -6.27; Cu 1.24 -2.15 -6.28; Cu -1.30 -2.15 -6.28; Cu 1.23 2.23 -6.27; Cu -5.09 1.49 -4.22; Cu -1.30 2.22 -6.28; Cu -2.58 0.04 -6.28; C 3.75 -3.11 4.88; Si -0.47 1.29 6.79; Si 1.63 -0.91 6.79; Si -1.32 -1.63 6.77; C -0.05 -0.42 7.41; Si 2.48 2.01 6.79; Si -3.43 0.55 6.78; Cu 3.76 -2.16 -6.28; Cu -3.83 2.23 -6.29; Si 0.79 -3.82 6.78; C 0.80 2.50 7.40; C -2.16 1.77 7.41; C 2.90 0.31 7.40; Cu 5.02 0.04 -6.27; C -3.00 -1.15 7.40; Cu -5.10 0.05 -6.28; C 2.06 -2.61 7.41; Si -6.77 1.53 4.22; C -0.89 -3.34 7.40; Si 4.58 -0.18 6.77; Si 3.74 -3.10 6.77; Cu 1.22 0.78 -8.32; Cu -0.03 -1.41 -8.33; Cu -1.33 0.75 -8.33; C 6.71 -2.36 4.87; Cu 2.52 -1.41 -8.33; Cu -0.05 2.95 -8.33; Cu -2.59 -1.42 -8.34; C -5.11 1.04 7.41; C 5.01 -1.88 7.39; Cu 6.29 -2.15 -6.27; Cu 3.74 0.79 -8.33; Cu -1.31 -3.58 -8.34; Cu 1.23 -3.58 -8.36; Cu 2.47 3.00 -8.33; Cu -6.36 2.24 -6.28; Cu -2.56 2.94 -8.36; Cu -3.86 0.78 -8.36; Si -0.05 -0.43 9.30; Si 0.79 2.49 9.30; Si -2.16 1.76 9.31; Si 2.90 0.31 9.30; Si 6.70 -2.37 6.77; Si -3.00 -1.16 9.29; Cu 5.02 -1.42 -8.33; Si 2.06 -2.61 9.31; Si -0.89 -3.34 9.29; C 1.22 0.79 9.91; C -1.74 0.05 9.92; C 0.37 -2.13 9.92; C -0.90 2.98 9.92; Cu -0.10 1.44 -10.35; Cu 1.31 -0.69 -10.35; Cu -1.27 -0.78 -10.37; C 3.33 -1.40 9.92; C -2.58 -2.86 9.91; Si -5.11 1.04 9.31; Si 5.01 -1.89 9.29; Cu 2.44 1.60 -10.35; Cu -0.01 -2.89 -10.43; Cu -2.60 1.45 -10.44; C -3.84 2.25 9.94; C -4.68 -0.67 9.92; Cu 3.82 -0.58 -10.37; Cu 1.10 3.72 -10.37; Cu -2.58 -2.86 -10.42; Cu 2.55 -2.85 -10.44; Cu -3.84 -0.62 -10.43; Cu -1.36 3.68 -10.43; Cu -5.15 1.57 -10.44; Si 1.22 0.79 11.83; Si -1.73 0.05 11.83; Si 0.38 -2.13 11.82; C -6.80 1.53 9.92; Si -0.89 2.97 11.82; Si 3.33 -1.40 11.83; C -0.47 1.27 -12.30; Si -2.58 -2.86 11.80; C -1.31 -1.67 -12.25; C 1.64 -0.92 -12.30; Si -3.84 2.25 11.85; C 2.48 2.01 -12.30; C -3.41 0.54 -12.23; Si -4.69 -0.67 11.82; C 0.79 -3.84 -12.23; C 4.60 -0.17 -12.25; C 3.74 -3.10 -12.23; Si -6.80 1.52 11.83; C 6.68 -2.37 -12.25"}, "run_times": ["relaxations with the learned potential PET-MAD, which propose the guest's sites, 3 runs (108 to 163 atoms): 132 to 664 s each on 16 vCPUs (AMD EPYC).", "r²SCAN relaxation, 15 runs (108 to 163 atoms): 87 to 856 s each on 8 vCPUs (AMD EPYC, Intel Xeon).", "r²SCAN single point, with a search for lower electronic states, in the DFT code, 8 runs (108 to 163 atoms): 354 to 982 s each on 16 vCPUs (AMD EPYC, Intel Xeon).", "r²SCAN single point, with a search for lower electronic states, in the DFT code, 5 runs (108 to 163 atoms): 40 to 99 s each on one H200.", "PBEsol stresses of the perfect crystal, for its lattice, in the DFT code (1 atoms): 4 s on 16 vCPUs (AMD EPYC).", "PBEsol single point, with a search for lower electronic states, in the DFT code, 2 runs (108 atoms): 428 to 595 s each on 8 vCPUs (AMD EPYC).", "RPBE stresses of the perfect crystal, for its lattice, in the DFT code (1 atoms): 5 s on 16 vCPUs (AMD EPYC).", "RPBE single point, with a search for lower electronic states, in the DFT code, 2 runs (108 atoms): 426 to 552 s each on 8 vCPUs (AMD EPYC, Intel Xeon).", "PBEsol single point, with a search for lower electronic states, in the DFT code (163 atoms): 451 s on 16 vCPUs (AMD EPYC).", "PBEsol single point, with a search for lower electronic states, in the DFT code, 4 runs (163 atoms): 23 to 76 s each on one H200.", "RPBE single point, with a search for lower electronic states, in the DFT code (163 atoms): 460 s on 16 vCPUs (AMD EPYC).", "RPBE single point, with a search for lower electronic states, in the DFT code, 4 runs (163 atoms): 25 to 70 s each on one H200.", "r²SCAN relaxation, 2 runs (163 atoms): 22 to 30 s each on one H200.", "r²SCAN relaxation, 4 runs (163 to 164 atoms): 458 to 936 s each on 16 vCPUs (AMD EPYC, Intel Xeon).", "r²SCAN single point, with a search for lower electronic states, in the DFT code (164 atoms): 1,944 s on 32 vCPUs (AMD EPYC).", "PBEsol single point, with a search for lower electronic states, in the DFT code (164 atoms): 1,543 s on 32 vCPUs (AMD EPYC 9755).", "RPBE single point, with a search for lower electronic states, in the DFT code (164 atoms): 754 s on 32 vCPUs (AMD EPYC)."]}